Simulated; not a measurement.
{"formula": "Au8Sn3", "space_group": "C2/m", "property": "plasma frequency and Fermi velocity", "method": {"name": "r²SCAN", "program": "The DFT code and BoltzTraP2 26.3.1", "known_error": "In our tests on 28 metals, its plasma frequencies missed the measured ones by 13% in the median and were mostly too high, most of all in the magnets Fe and FeSn, at 1.7 and 2.6 times the measured."}, "notes": ["BoltzTraP2 interpolated the bands from 11402 irreducible k-points. The sums over the Fermi surface are at 300 K, without spin–orbit coupling. The plasma frequency is Drude's, unscreened. All electrons are taken to have one mean free path λ, which isn't calculated. Correlations that make electrons heavier are left out."], "structure": {"cell": {"a": 8.466, "b": 5.088, "c": 10.463, "beta": 98.84}, "sites": [["Au", "4i", 0.0873, 0, 0.7286], ["Au", "4i", 0.1789, 0, 0.4623], ["Au", "4i", 0.2624, 0, 0.2031], ["Au", "4i", 0.3396, 0, 0.9395], ["Sn", "2a", 0, 0, 0], ["Sn", "4i", 0.4154, 0, 0.6778]], "relaxed_in": "r²SCAN", "starting_structure": "a calculated one from the Alexandria database"}, "values": {"plasma_frequency_eV": 5.41, "rms_fermi_velocity_1e5_m_per_s": 9.03, "resistivity_times_mean_free_path_1e-16_ohm_m2": 16.1, "lowest_plasma_frequency_eV": 4.51, "highest_plasma_frequency_eV": 6.56, "resistivity_times_mean_free_path_along_best_axis_1e-16_ohm_m2": 11.0, "resistivity_times_mean_free_path_along_worst_axis_1e-16_ohm_m2": 22.5}, "ground_state": {"method": "r²SCAN", "program": "dft", "energy_above_hull_meV_per_atom": 53, "magnetic_order": "none"}, "notes_on_the_results": {"notes": ["The plasma frequency is 6.56 eV along b, 4.93 along a and 4.51 normal to the ab plane, with a root mean square of 5.41. On their own k-mesh, these sums have 0.28 states per eV and atom at the Fermi level.", "The resistivity times λ is 11.0 × 10⁻¹⁶ Ω m² along b, 19.4 at 3° from the normal to the bc plane and 22.5 at 3° from c, with a harmonic mean of 16.1.", "The remaining notes are on the crystal's structure and ground state.", "The crystal's relaxation began in space group P-1 with 11 atoms in the primitive cell, and ended within 0.03 Å of the higher symmetry of space group C2/m."]}, "run_times": {"this_property": ["r²SCAN single point with band energies, 27 runs (11 atoms, 224 k-points): from 20 s (bands at 772 k-points) to 1.7 min (bands at 320 k-points) on 16 vCPUs, summing to 22 min.", "BoltzTraP2, band interpolation and Boltzmann transport, 3 runs (11 atoms, 7 bands): from 13 s (181 irreducible k-points) to 22 s (1,369 irreducible k-points) on 4 vCPUs (AMD EPYC), summing to 51 s.", "BoltzTraP2, band interpolation and Boltzmann transport, 2 runs (11 atoms, 7 bands): 43 s (3,862 irreducible k-points) and 6.6 min (11,402 irreducible k-points) on 32 vCPUs (AMD EPYC).", "Together these used 9.7 vCPU-hours."]}}